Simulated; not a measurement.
{"formula": "TiCl3", "space_group": "C2/c", "property": "phonon spectrum", "method": {"name": "harmonic phonons by finite displacements in r²SCAN+U+rVV10", "program": "The DFT code for the forces and phonopy 4.13 for the interpolation, with our own scripts for the force constants and sums", "known_error": "In our tests of r²SCAN on magnetic insulators, mostly with a U, the highest optical frequency at Γ, without any longitudinal shift, was typically 1% from the measured one and at worst 35% (17 crystals), and the entropy, which lacks the spins' part, up to 22% too low (4)."}, "notes": ["The force constants are from frozen waves at 8 distinct wavevectors, on a superlattice that is at least 12 Å across.", "In its magnetic state the force constants repeat in a cell 2 times the primitive one, in which modes are counted.", "The LO–TO splitting is from Born charges and ε∞ found by perturbation theory with PBEsol+U, on the crystal as relaxed in PBEsol+U, with a U of 4 eV on Ti, so the longitudinal modes and the highest frequency are less sure than the rest.", "The modes are counted in a larger cell than the crystal's primitive one, and each wave holds several of the crystal's own. So Γ, the zone's boundary and a wave that doubles the cell are here the larger cell's, and no frequency counts as the crystal's value at one of those.", "The sums over the modes are given whether or not the crystal survives to each temperature, and leave out anharmonicity, thermal expansion and the spins' part.", "An instability between the calculated wavevectors could be missed, as could a weak one to a uniform strain.", "The Debye temperature is that of a Debye spectrum with the same mean frequency, and can lie far from the usual one, which rests on the sound waves.", "Wavevectors q are in the reciprocal axes of the conventional cell.", "The remaining notes are on the crystal's structure and ground state.", "In our tests on five chlorides and bromides, the gap in r²SCAN with a U was up to 1.5 eV too narrow.", "r²SCAN+U+rVV10 can choose the wrong magnetic order, or give one to a crystal that really has none.", "A U can give moments to a compound with one d electron that really has none, as it does the metal SrVO₃, and VO₂, whose ions really pair."], "caution": "Some of these results are doubtful; see the notes after them.", "structure": {"cell": {"a": 6.11, "b": 10.896, "c": 11.623, "beta": 90.52}, "sites": [["Ti", "4e", 0, 0.0054, 0.25], ["Ti", "4e", 0, 0.3287, 0.25], ["Cl", "8f", 0.1484, 0.1672, 0.1302], ["Cl", "8f", 0.1815, 0.156, 0.6311], ["Cl", "8f", 0.1811, 0.5099, 0.6313]], "relaxed_in": "r²SCAN+U+rVV10 (U = 1.4 eV on Ti)", "starting_structure": "a measured one from the Crystallography Open Database"}, "values": {"has_imaginary_modes": false, "highest_frequency_cm-1": 408, "dispersion_in_the_larger_cell_cm-1": {"(ζ, 0, 0)": {"ζ = 0": [0, 0, 0, 27, 30, 47, 49, 60, 60, 66, 73, 73, 90, 91, 99, 101, 101, 101, "…", 364, 372, 379, 397, 398], "ζ = 1/2*": [28, 34, 44, 48, 57, 62, 64, 64, 70, 71, 83, 84, 86, 91, 92, "…", 359, 366, 368, 378, 380], "ζ = 1": [47, 48, 49, 49, 60, 62, 66, 68, 72, 72, 73, 73, 95, 97, 101, "…", 360, 361, 364, 372, 379]}, "(0, ζ, 0)": {"ζ = 0": [0, 0, 0, 27, 30, 47, 49, 60, 60, 66, 73, 73, 90, 91, 99, 100, 100, 101, "…", 364, 365, 372, 379, 398], "ζ = 1/2*": [28, 34, 44, 48, 57, 62, 64, 64, 70, 71, 83, 84, 86, 91, 92, "…", 359, 366, 368, 378, 380], "ζ = 1": [47, 48, 49, 49, 60, 62, 66, 68, 72, 72, 73, 73, 95, 97, 101, "…", 360, 361, 364, 372, 379]}, "(0, 0, ζ)": {"ζ = 0": [0, 0, 0, 27, 30, 47, 49, 60, 60, 66, 73, 73, 90, 91, 99, 100, 100, 101, "…", 364, 372, 379, 391, 398], "ζ = 1/4*": [10, 11, 22, 25, 27, 47, 48, 54, 61, 67, 71, 72, 90, 91, 99, "…", 364, 370, 379, 393, 399], "ζ = 1/2": [19, 19, 21, 21, 41, 41, 48, 48, 64, 65, 70, 71, 91, 91, 100, 100, 101, 101, 106, 106, "…", 361, 364, 369, 379, 397, 397]}}, "density_of_states": {"bin_width_cm-1": 25, "percent_of_modes": [0, 4, 6, 9, 14, 8, 5, 4, 9, 8, 5, 11, 5, 5, 6, 2, 0]}, "mean_frequency_cm-1": 198, "mean_frequency_by_element_cm-1": {"Ti": 230, "Cl": 187}, "debye_temperature_of_the_mean_frequency_K": 379, "widest_gap_cm-1": 18, "branch_groups": [{"branches": 48, "range_cm-1": [0, 193], "kinetic_energy_percent": {"Cl": 78, "Ti": 22}}, {"branches": 48, "range_cm-1": [211, 408], "kinetic_energy_percent": {"Cl": 72, "Ti": 28}}], "zero_point_energy_meV_per_atom": 36.8, "vibrational_free_energy_meV_per_atom": {"50 K": 36, "100 K": 33, "200 K": 15, "298 K": -12, "600 K": -138, "1000 K": -364}, "vibrational_entropy_J_per_K_mol_atoms": {"50 K": 3.5, "100 K": 10.3, "200 K": 22.4, "298 K": 31.1, "600 K": 47.7, "1000 K": 60.3}, "isochoric_heat_capacity_J_per_K_mol_atoms": {"50 K": 6.3, "100 K": 13.8, "200 K": 20.6, "298 K": 22.8, "600 K": 24.4, "1000 K": 24.7}, "isochoric_specific_heat_at_298_K_J_per_g_K": 0.591, "mean_on_site_force_constant_N_per_m": {"Ti": 185, "Cl": 90}, "rms_displacement_along_one_axis_at_298_K_Å": {"Ti": 0.122, "Cl": 0.139}, "rms_displacement_along_one_axis_at_0_K_Å": {"Ti": 0.049, "Cl": 0.06}, "rms_displacement_by_axis_at_298_K_Å": {"Ti": {"a": 0.116, "b": 0.112, "c": 0.137}, "Cl": {"a": 0.138, "b": 0.135, "c": 0.145}}}, "measured": ["Measured on TiCl3 (α, R-3): heat capacity 97.2 J/(mol K) (298 K).", "Measured on TiCl3 (phase not stated): heat capacity 97.2 J/(mol K) (298 K).", "Measured on TiCl3 (phase not stated): heat capacity 97.1 J/(mol K) (298.15 K).", "Measured on TiCl3 (trigonal): standard entropy 139.7 J/(mol K) (298 K).", "Measured on TiCl3 (BiI3 type, R-3): standard entropy 33.4 cal/(mol K) (298 K).", "Measured on TiCl3 (R-3): standard entropy 139.7 J/(mol K) (298.15 K, evaluated compilation)."], "ground_state": {"method": "r²SCAN+U+rVV10", "program": "dft", "energy_above_hull_meV_per_atom": 0, "magnetic_order": "antiferromagnetic"}, "notes_on_the_results": {"notes": ["At Γ the optical modes are at 27, 30, 47, 49, 60, 60, 66, 73, 73, 90, 91, 99, 100, 101, 101, 104, 106, 107, 112, 113, 116, 119, 119, 120, 121, 123, 124, 126, 127, 129, 131, 133, 133, 135, 136, 140, 145, 158, 164, 179, 179, 183, 184, 193, 193, 212, 213, 214, 215, 217, 217, 220, 220, 221, 221, 233, 233, 236, 237, 239, 240, 265, 265, 265, 266, 268, 268, 279, 279, 281, 286, 288, 288, 289, 290, 292, 292, 298, 298, 316, 320, 323, 324, 331, 337, 345, 346, 359, 364, 365, 372, 379 and 398 cm⁻¹. That is without the field of a longitudinal wave, with which the highest is 408 cm⁻¹.", "On the zone's boundary, where a wave doubles the cell, the lowest mode at each point is 19 cm⁻¹ at q = (0, 0, 1/2), 26 cm⁻¹ at q = (1/4, 1/4, 0), 39 cm⁻¹ at q = (1/4, 1/4, −1/2), 47 cm⁻¹ at q = (0, 1, 0), 48 cm⁻¹ at q = (0, 1, 1/2), 51 cm⁻¹ at q = (1/4, 3/4, 0) and 55 cm⁻¹ at q = (1/4, 3/4, −1/2). The softest has 68% of its kinetic energy on Cl and 32% on Ti, and moves the atoms mostly along a.", "The displacements are rough, since they rest on long waves that slide layers, chains or molecules past one another.", "The forces are those of its calculated antiferromagnetic order at 0 K.", "The dispersion's lines are in the reciprocal axes of the conventional cell, and run from Γ up to the wave that doubles the cell in which modes are counted, so each point also has the modes that are folded onto it. A point with * is interpolated, which is least sure for the lowest branches, and can make a real mode imaginary. At ζ = 0 the longitudinal modes have their shift for that direction. The moments make some equivalent directions unlike. Each line is only one of those, and its indices don't say which. Only the lowest and the highest modes are listed, and … stands for the rest.", "The remaining notes are on the crystal's structure and ground state.", "In its magnetic order, a distortion shifts atoms by up to 0.01 Å, which is averaged out in the structure that is given."]}, "run_times": {"this_property": ["r²SCAN+U+rVV10 single point, 435 runs (spin-polarised): from 2.4 min (64 atoms, 16 k-points) to 18 min (128 atoms, 8 k-points) on 16 vCPUs, summing to 53 h.", "PBEsol+U single point, 2 runs (64 atoms, 8 k-points, spin-polarised): 45 to 52 s each on 16 vCPUs (AMD EPYC).", "PBEsol+U search for the lowest filling of the orbitals (64 atoms, 2 k-points, spin-polarised, light settings): 20 min on 16 vCPUs (AMD EPYC).", "PBEsol+U relaxation, 3 runs (64 atoms, spin-polarised): from 59 s (8 k-points, 2 steps) to 3.9 min (8 k-points, 11 steps) on 16 vCPUs (AMD EPYC), summing to 7.9 min.", "PBEsol+U single point with band energies, 2 runs (64 atoms, 36 k-points, spin-polarised): 3.5 min (bands at 56 k-points) and 3.7 min (bands at 38 k-points) on 16 vCPUs (AMD EPYC).", "PBEsol+U DFPT permittivity and Born charges with their ground state (64 atoms, 12 k-points, 16-point k-mesh for the field's response in a reduced basis, spin-polarised): 31 min on 32 vCPUs (Intel Xeon).", "phonopy, phonon spectrum and thermal properties from given force constants (32 atoms): 10 s on 4 vCPUs (AMD EPYC).", "phonopy, phonon density of states from given force constants (32 atoms): 4 s on 4 vCPUs (AMD EPYC).", "phonopy, phonon dispersion from given force constants (32 atoms): 2 s on 4 vCPUs (AMD EPYC).", "Together these used 877 vCPU-hours."]}}